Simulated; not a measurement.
{"formula": "BiScS2", "space_group": "P3m1", "property": "relaxed structure and formation energy", "method": {"name": "r²SCAN+rVV10", "program": "dft", "known_error": "On layered crystals in our tests, it missed measured formation enthalpies by 0.08 eV per atom and volumes by 1.9% on average. Its competing phases and elements may have used any of our builds. Put on one zero, their energies agreed within 0.13 meV per atom in nine of ten, but about one magnetic run in fifty ended in another state."}, "notes": ["A learned potential took the relaxation's first steps, and DFT finished it. No distortion of lower symmetry was looked for, except any that an order of spins or orbitals brings, so the crystal may be unstable against one.", "The values with spin–orbit coupling rest on a further run, with no atom moved. All the others leave it out.", "The hull is built from a list of measured and predicted phases of these elements, in the same method. Most of those were relaxed by a learned potential and then loosely by DFT, which in a few left the potential's cell as it was.", "In our tests the cohesive energies of 22 transition metals missed by 0.4 eV per atom on average, and a compound carries its elements' errors in proportion.", "Without spin–orbit coupling, which lowers free atoms of Tl, Pb, Bi and Po, the cohesive energy is too high.", "The states at the Fermi level are averaged over about 0.1 eV.", "A label such as S1 counts that element's sites, in the structure's order.", "Our list of phases has no other structure of this formula, so none was compared."], "structure": {"cell": {"a": 3.643, "c": 8.24}, "sites": [["Bi", "1a", 0, 0, 0], ["Sc", "1b", "1/3", "2/3", 0.4976], ["S", "1a", 0, 0, 0.3158], ["S", "1c", "2/3", "1/3", 0.6668]], "relaxed_in": "r²SCAN+rVV10", "before_relaxation": {"source": "a calculated one from the Alexandria database", "space_group": "P3m1", "cell": {"a": 3.673, "c": 8.305}, "sites": [["Bi", "1a", 0, 0, 0], ["Sc", "1b", "1/3", "2/3", 0.4972], ["S", "1a", 0, 0, 0.3165], ["S", "1c", "2/3", "1/3", 0.6653]]}}, "values": {"formation_energy_eV_per_atom": -1.401, "energy_above_hull_meV_per_atom": 77, "cohesive_energy_eV_per_atom": 4.63, "band_gap_eV": 0.0, "states_at_fermi_level_per_eV_per_atom": 0.14, "unenhanced_sommerfeld_coefficient_mJ_per_K2_per_mol_of_atoms": 0.34, "density_g_per_cm3": 5.58, "volume_Å3_per_atom": 23.68, "magnetic_order": "none", "formation_energy_with_spin_orbit_eV_per_atom": -1.402, "band_gap_with_spin_orbit_eV": 0.0, "states_at_fermi_level_with_spin_orbit_per_eV_per_atom": 0.16, "dimensions_of_bonding": 2, "is_polar": true, "nearest_neighbours_Å": {"Sc–S": 2.52, "Bi–S": 2.6}, "neighbours": {"Bi": "1 S at 2.60 Å [3 more S at 3.46 Å]", "Sc": "6 S (3 at 2.52 and 3 at 2.58 Å) and 6 Sc at 3.64 Å [ScS₆ octahedron]", "S1": "3 Sc at 2.58 Å and 1 Bi at 2.60 Å", "S2": "3 Sc at 2.52 Å"}, "shortest_distances_of_other_pairs_Å": {"Bi–Bi": 3.64}, "lowest_mixture_of_other_formulas": [{"formula": "Sc2S3", "space_group": "Fddd", "share_of_atoms": 0.625, "formation_energy_eV_per_atom": -2.215, "structure_is_from": "the Materials Project"}, {"formula": "Bi2S3", "space_group": "Pnma", "share_of_atoms": 0.208, "formation_energy_eV_per_atom": -0.454, "structure_is_from": "the Materials Project"}, {"formula": "Bi", "share_of_atoms": 0.167}], "energy_above_that_mixture_meV_per_atom": 77}, "notes_on_the_results": {"notes": ["Through its 6 S, Sc shares edges with 6 Sc. That count leaves out Bi.", "The strongest bonds, judged by their lengths, form layers, and the shortest contact between those is Bi–S at 3.46 Å.", "The formation energy is relative to rhombohedral Bi, hcp Sc (ferromagnetic in r²SCAN+rVV10, unlike the real metal; the moments lower that metal by about 40 meV per Sc atom) and orthorhombic S₈.", "No lower state came from starting with parallel spins."]}, "run_times": {"relaxation_and_ground_state": ["The learned potential PET-MAD, first guess at the structure, which DFT may not use (4 atoms): 13 s on 4 vCPUs (AMD EPYC).", "r²SCAN+rVV10 single point, 4 runs (4 atoms): from 8 s (144 k-points, spin-polarised) to 12 s (450 k-points, spin-polarised, light settings) on 4 vCPUs (AMD EPYC), summing to 40 s.", "r²SCAN+rVV10 relaxation (4 atoms, 500 k-points, 7 steps): 17 s on 4 vCPUs (AMD EPYC).", "r²SCAN+rVV10 relaxation (4 atoms, 2,592 k-points, 6 steps): 18 s on 16 vCPUs (AMD EPYC).", "r²SCAN+rVV10 single point with band energies (4 atoms, 605 k-points, bands at 266 k-points): 9 s on 4 vCPUs (AMD EPYC).", "r²SCAN+rVV10 single point with density of states (4 atoms, 1,701 k-points): 9 s on 16 vCPUs (AMD EPYC).", "r²SCAN+rVV10+SOC single point with density of states (4 atoms, 1,701 k-points): 14 s on 16 vCPUs (AMD EPYC).", "Together these used 16 vCPU-minutes."]}}